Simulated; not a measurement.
{"formula": "Sc3CoNi", "space_group": "Pmmn", "property": "magnetic moments under pressure", "method": {"name": "r²SCAN, from cells of slightly less and more volume with the shape and atoms relaxed, at 0 K", "program": "dft", "known_error": "In our tests of r²SCAN on three strongly magnetic metals, the net moment's fall with pressure was within 12% of the measured one in two of them, but three times too small in YFe₂, and in 29 crystals whose d ln m/d ln V was 1 or more, another meta-GGA found no magnetic order in half, and typically differed by a factor of two in the rest."}, "notes": ["The remaining notes are on the crystal's structure and ground state.", "r²SCAN puts the magnetic metals Cr, Fe and Co too low in energy beside many of their compounds, so one that has been made can seem unstable, most of all where that element is among its competing phases.", "r²SCAN can give a metal moments that are too large, or that the real one lacks, and can choose the wrong order."], "caution": "The crystal's structure or ground state is in some doubt; see the notes after the results.", "structure": {"origin_choice": 2, "cell": {"a": 4.19, "b": 7.733, "c": 5.455}, "sites": [["Sc", "2a", 0.25, 0.25, 0.2534], ["Sc", "4e", 0.25, 0.0459, 0.7447], ["Co", "2b", 0.25, 0.75, 0.4562], ["Ni", "2b", 0.25, 0.75, 0.0327]], "relaxed_in": "r²SCAN", "starting_structure": "a calculated one from the Alexandria database"}, "values": {"log_moment_slope_with_log_volume": 3.22, "hydrostatic_bulk_modulus_GPa": 89.7}, "ground_state": {"method": "r²SCAN", "program": "dft", "energy_above_hull_meV_per_atom": 92, "magnetic_order": "antiferromagnetic"}, "notes_on_the_results": {"notes": ["With 2% less and more volume (steps of 0.02 in ln V), and the shape and atoms relaxed, in the same magnetic order, the pressure changes by +1.86 and −1.73 GPa, which is a bulk modulus of 89.7 GPa. Each 1% of volume changes a by 0.22%, b by 0.47% and c by 0.30%.", "The integral of the spin density's size, which is 0.47 μB per atom, changes by −6.63% when squeezed and by +6.25% when stretched, so d ln m/d ln V is 3.22.", "The remaining notes are on the crystal's structure and ground state.", "In its magnetic order, a distortion strains the crystal by up to 0.6% and shifts atoms by up to 0.01 Å, which is averaged out in the structure that is given."]}, "run_times": {"this_property": ["r²SCAN relaxation in a fixed cell, 7 runs (20 atoms, 280 k-points, spin-polarised): from 2.2 min (1 step) to 4.6 min (3 steps) on 16 vCPUs (Intel Xeon), summing to 25 min."]}}